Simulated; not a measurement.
{"material": "amorphous SiO₂/largely crystalline HfO₂ with an oxide layer of 75% V and 25% Tc", "family": "dipole layers between amorphous silica and largely crystalline hafnia", "design": {"dopant": "Tc", "codopant": "V", "share": 75}, "added_cations_1e14_per_cm2": {"Tc": 1.81, "V": 5.44}, "method": "Learned potentials made this structure. NEP89 quenched the two films, and PET-MAD relaxed them, and then, with every mass set to 25 u, melted the middle of the stack at 5000 K, held it at 3200 K for 4.5 ps, cooled it to 1400 K in 9 ps and then to 100 K, and relaxed it. r²SCAN at 500 eV (PAW, Γ point, dipole correction) then relaxed it for up to 12 steps, towards 0.12 eV/Å. Atoms tagged 0 stayed where the potentials put them, and those tagged 2 moved as one body. The undoped stacks' and crystalline oxides' values were calculated beforehand in the DFT code, with the same PAW files. A threshold shift is the vacuum step of a blank, which is the same stack with a layer of HfO₂, less this stack's. In trials with Tc alone, no chain of bonds joined the silica to the hafnia in 8 of 11 cells. The shift of such a cell is that of two separate faces with the oxide between them, and not of a bonded gate stack.", "check_against_measurements": "This method missed its check: for six elements, differences between mean shifts were 0.32 V off, where 0.25 was allowed and predicting no change gives 0.44. That supports a large change's direction, and not its size. The other quantities are unchecked. No measured shift was compared for Tc. No measured shift was compared for V.", "limits": "There is no silicon channel, gate metal or fixed charge, and the layer was put at the interface by hand. The potentials have no explicit long-range electrostatics. PET-MAD's energies favour large dipoles more than r²SCAN's do, so it probably exaggerates differences between layers. The slab's free faces can set its gap. The melt's height is fixed by an assumed volume for each oxide, which the added thickness mostly repeats.", "note": "This is one small glass. Its step scatters from glass to glass by 0.6 to 1.2 V, depending on the layer, so only the mean of many is a prediction. A state's shares are as the DFT code divides it among the atoms, and another division would give other shares.", "zero_of_the_shifts": "The blank only adds HfO₂ to HfO₂, which should shift nothing, yet its vacuum step lies 0.26 ± 0.05 V from that of the stack with no layer, for an unknown cause. So the zero of these shifts is unsure by about that much, and those from the blank were mostly more negative than the measured ones. This layer's mean shift is negative from the blank and positive from the stack with no layer, so the calculation doesn't show which way it moves a threshold.", "r2SCAN": {"vacuum_step_hafnia_less_silica_eV": -1.256, "slab_gap_eV": 1.849, "highest_filled_state_shares": {"Si": 0.0, "O": 0.95, "Hf": 0.02, "V": 0.02, "Tc": 0.01}, "lowest_empty_state_shares": {"Si": 0.0, "O": 0.26, "Hf": 0.03, "V": 0.63, "Tc": 0.07}, "threshold_shift_V": -0.585, "largest_force_left_eV_per_angstrom": 0.115, "dopants": {"Tc": {"effective_coordination_number": 3.91, "oxygen_bond_angstrom": 1.723, "share_of_its_oxygens_on_Si": 0.0, "share_of_its_oxygens_on_Hf": 0.62}, "V": {"effective_coordination_number": 4.06, "oxygen_bond_angstrom": 1.729, "share_of_its_oxygens_on_Si": 0.22, "share_of_its_oxygens_on_Hf": 0.52}}, "Si_O_Si_bridges": 45, "oxygens_on_one_Si": 6, "O_O_bonds": 0}, "structure_from_the_learned_potentials": {"cell_angstrom": [10.5, 10.5, 31.0], "elements": "Si O O O O Si Si O O O Si O Si O O Si Si O Si Si O O O O O O O Si O O Si O O O O O O O Si O Si Si O O Si O Si O O O O Si O O O O Si O O O Si O O Si O O Si O O Si Si Si O O O O Hf O O Hf Hf O O O O O Hf O O O O O Hf O O O Hf O O O O O O Hf O O Hf Hf Hf O O O O O Hf O O Hf Hf Hf O O Hf O O Hf O O O O Hf Hf O O Hf O Hf O Hf Hf O Hf Hf O O O O V Tc O V V O O O O O O O O O O Tc O O V O O O O O V V O", "tags": "111110100100100011010101010011010011110010011010100100100001111001011011112111211211121112121122212211112122121221111112222221212122112222122222111111111111111111111111111111", "positions_angstrom": [[0.17, 2.481, 12.031], [6.84, 8.763, 12.311], [2.789, 8.466, 11.33], [9.037, 9.725, 12.948], [9.721, 5.84, 15.575], [1.683, 9.349, 6.132], [9.202, 6.803, 9.839], [3.358, 4.165, 8.727], [4.925, 0.256, 5.889], [8.761, 7.991, 10.845], [9.61, 0.079, 6.316], [5.833, 0.377, 8.356], [3.277, 1.898, 11.515], [0.012, 7.313, 9.008], [5.95, 8.423, 5.56], [5.747, 9.278, 8.626], [8.146, 1.804, 10.215], [4.341, 4.984, 15.404], [7.364, 8.308, 6.404], [6.012, 2.258, 12.27], [2.105, 6.207, 7.975], [0.097, 4.044, 12.441], [8.967, 1.576, 6.138], [1.744, 2.377, 11.647], [4.511, 8.769, 7.68], [5.574, 9.189, 10.21], [7.072, 8.589, 7.987], [4.584, 9.181, 6.086], [7.72, 0.241, 10.483], [3.242, 0.35, 11.923], [1.116, 0.447, 8.437], [4.448, 2.761, 12.259], [8.209, 4.13, 6.828], [3.106, 8.949, 5.408], [6.663, 2.805, 13.67], [1.264, 6.47, 12.048], [7.004, 2.681, 11.035], [5.88, 0.649, 12.228], [8.014, 2.541, 7.06], [8.266, 6.064, 8.728], [8.394, 8.351, 12.407], [0.682, 6.831, 7.603], [0.907, 7.991, 6.525], [1.0, 9.802, 12.595], [6.499, 9.981, 11.305], [1.533, 2.036, 8.422], [10.354, 10.433, 13.537], [8.243, 2.182, 8.632], [1.389, 4.841, 10.116], [2.145, 10.183, 7.443], [6.48, 2.259, 6.652], [2.056, 9.884, 11.393], [10.131, 0.107, 7.873], [10.202, 5.732, 6.947], [8.885, 3.373, 15.326], [7.892, 6.78, 6.235], [8.597, 5.654, 7.178], [3.987, 2.076, 7.462], [8.492, 9.428, 5.996], [9.51, 5.601, 10.856], [0.464, 5.223, 11.393], [3.518, 6.304, 10.378], [9.638, 2.117, 10.82], [5.31, 1.259, 7.093], [0.48, 10.253, 5.438], [3.689, 1.914, 9.968], [3.064, 2.584, 8.66], [1.379, 10.35, 9.964], [3.597, 6.356, 13.001], [2.675, 5.5, 9.295], [2.807, 6.928, 11.719], [8.468, 6.597, 14.952], [1.731, 5.68, 17.27], [3.187, 2.499, 16.473], [2.006, 9.288, 23.778], [8.732, 0.078, 20.166], [5.49, 1.469, 21.448], [7.237, 0.134, 22.011], [9.005, 9.288, 23.776], [0.219, 4.195, 16.195], [1.938, 6.67, 21.382], [3.757, 8.962, 25.59], [8.705, 8.254, 20.001], [8.828, 2.927, 19.938], [7.236, 5.506, 21.98], [2.002, 1.316, 23.576], [0.056, 9.455, 20.027], [8.88, 5.437, 20.042], [3.785, 5.473, 21.929], [5.506, 4.037, 23.776], [10.325, 10.207, 18.155], [9.006, 4.04, 23.78], [5.459, 6.845, 21.47], [3.238, 8.176, 17.919], [3.755, 1.269, 25.531], [0.255, 6.521, 25.541], [3.757, 10.401, 24.06], [0.191, 5.416, 21.882], [7.256, 6.52, 25.536], [2.007, 4.04, 23.775], [0.313, 7.936, 21.533], [5.571, 5.424, 20.081], [7.805, 7.698, 15.943], [7.239, 4.094, 20.47], [0.258, 3.71, 25.59], [3.621, 7.81, 20.834], [5.505, 7.816, 25.166], [0.255, 10.403, 24.061], [0.042, 4.168, 20.029], [7.254, 3.71, 25.592], [0.218, 0.131, 21.837], [0.255, 8.964, 25.59], [9.003, 1.316, 23.58], [3.845, 0.166, 21.911], [2.062, 1.193, 21.33], [0.422, 2.57, 21.295], [2.059, 10.131, 19.995], [9.031, 1.573, 21.463], [9.031, 6.821, 21.489], [9.005, 7.816, 25.167], [9.007, 6.568, 23.582], [3.757, 6.52, 25.538], [5.505, 2.565, 25.166], [5.503, 1.315, 23.58], [0.255, 1.27, 25.533], [4.319, 9.3, 19.384], [7.254, 8.961, 25.591], [7.25, 2.675, 21.9], [5.503, 6.563, 23.583], [1.999, 2.269, 19.138], [9.006, 2.565, 25.166], [2.005, 7.817, 25.17], [7.286, 8.097, 21.974], [7.302, 5.381, 14.712], [0.256, 5.155, 24.067], [5.507, 9.287, 23.774], [3.757, 5.154, 24.065], [7.256, 1.269, 25.537], [3.9, 4.192, 20.21], [7.256, 5.152, 24.064], [2.004, 6.568, 23.585], [2.006, 2.565, 25.162], [7.257, 10.403, 24.063], [3.756, 3.711, 25.59], [1.729, 4.696, 14.776], [2.021, 0.091, 16.94], [5.776, 6.262, 17.314], [7.317, 3.695, 15.034], [2.696, 1.441, 17.688], [8.548, 0.878, 16.511], [10.098, 0.576, 16.64], [7.328, 9.313, 20.659], [1.027, 7.539, 19.23], [10.428, 4.28, 18.082], [0.571, 8.123, 16.639], [10.298, 1.548, 13.284], [5.967, 8.18, 19.998], [3.588, 2.616, 21.406], [5.615, 2.925, 19.971], [5.89, 0.018, 20.062], [0.446, 2.147, 16.554], [4.067, 4.325, 18.116], [1.701, 7.363, 17.583], [2.016, 5.072, 20.086], [8.709, 7.159, 13.446], [2.98, 5.829, 14.591], [6.402, 3.573, 16.557], [5.644, 9.078, 17.674], [5.172, 8.043, 15.26], [0.023, 10.193, 15.104], [4.117, 0.74, 18.419], [6.098, 7.918, 16.533], [5.113, 4.756, 16.906], [2.602, 7.151, 15.422]]}, "structure_after_r2SCAN": {"cell_angstrom": [10.5, 10.5, 31.0], "elements": "Si O O O O Si Si O O O Si O Si O O Si Si O Si Si O O O O O O O Si O O Si O O O O O O O Si O Si Si O O Si O Si O O O O Si O O O O Si O O O Si O O Si O O Si O O Si Si Si O O O O Hf O O Hf Hf O O O O O Hf O O O O O Hf O O O Hf O O O O O O Hf O O Hf Hf Hf O O O O O Hf O O Hf Hf Hf O O Hf O O Hf O O O O Hf Hf O O Hf O Hf O Hf Hf O Hf Hf O O O O V Tc O V V O O O O O O O O O O Tc O O V O O O O O V V O", "tags": "111110100100100011010101010011010011110010011010100100100001111001011011112111211211121112121122212211112122121221111112222221212122112222122222111111111111111111111111111111", "positions_angstrom": [[0.226, 2.518, 11.99], [6.889, 8.777, 12.317], [2.822, 8.489, 11.221], [9.078, 9.769, 12.904], [10.016, 5.845, 15.391], [1.683, 9.349, 6.132], [9.2, 6.819, 9.829], [3.358, 4.165, 8.727], [4.925, 0.256, 5.889], [8.754, 8.042, 10.782], [9.61, 0.079, 6.316], [5.833, 0.377, 8.356], [3.329, 1.921, 11.512], [0.012, 7.313, 9.008], [5.95, 8.423, 5.56], [5.747, 9.278, 8.626], [8.181, 1.815, 10.21], [4.693, 4.977, 15.234], [7.364, 8.308, 6.404], [6.074, 2.264, 12.268], [2.105, 6.207, 7.975], [0.128, 4.07, 12.439], [8.967, 1.576, 6.138], [1.807, 2.445, 11.624], [4.511, 8.769, 7.68], [5.603, 9.194, 10.216], [7.072, 8.589, 7.987], [4.584, 9.181, 6.086], [7.759, 0.253, 10.486], [3.253, 0.374, 11.922], [1.116, 0.447, 8.437], [4.511, 2.771, 12.26], [8.209, 4.13, 6.828], [3.106, 8.949, 5.408], [6.805, 2.792, 13.638], [1.361, 6.478, 12.06], [7.037, 2.693, 11.017], [5.92, 0.656, 12.226], [8.014, 2.541, 7.06], [8.266, 6.064, 8.728], [8.45, 8.391, 12.355], [0.682, 6.831, 7.603], [0.907, 7.991, 6.525], [1.048, 9.755, 12.568], [6.538, 9.988, 11.301], [1.533, 2.036, 8.422], [10.416, 10.445, 13.48], [8.243, 2.182, 8.632], [1.385, 4.867, 10.114], [2.145, 10.183, 7.443], [6.48, 2.259, 6.652], [2.088, 9.899, 11.362], [10.131, 0.107, 7.873], [10.202, 5.732, 6.947], [9.141, 3.376, 15.207], [7.892, 6.78, 6.235], [8.597, 5.654, 7.178], [3.987, 2.076, 7.462], [8.492, 9.428, 5.996], [9.544, 5.669, 10.892], [0.499, 5.266, 11.41], [3.557, 6.295, 10.347], [9.679, 2.151, 10.792], [5.31, 1.259, 7.093], [0.48, 10.253, 5.438], [3.721, 1.92, 9.961], [3.064, 2.584, 8.66], [1.375, 10.38, 9.964], [3.76, 6.486, 12.928], [2.675, 5.5, 9.295], [2.878, 6.968, 11.67], [8.727, 6.586, 14.836], [1.899, 5.67, 17.157], [3.649, 2.414, 16.281], [2.27, 9.319, 23.628], [9.0, 0.094, 20.026], [5.744, 1.479, 21.292], [7.515, 0.164, 21.86], [9.269, 9.319, 23.627], [0.485, 4.2, 16.069], [2.207, 6.679, 21.247], [4.02, 8.993, 25.441], [8.972, 8.262, 19.863], [9.086, 2.943, 19.805], [7.487, 5.536, 21.817], [2.266, 1.346, 23.427], [0.316, 9.472, 19.89], [9.138, 5.455, 19.905], [4.039, 5.48, 21.774], [5.769, 4.067, 23.627], [10.615, 10.225, 18.014], [9.27, 4.071, 23.63], [5.72, 6.831, 21.316], [3.484, 8.146, 17.812], [4.019, 1.3, 25.381], [0.518, 6.552, 25.391], [4.021, 10.432, 23.91], [0.453, 5.436, 21.734], [7.52, 6.551, 25.386], [2.271, 4.071, 23.625], [0.59, 7.949, 21.383], [5.806, 5.416, 19.926], [8.114, 7.677, 15.872], [7.486, 4.097, 20.319], [0.522, 3.741, 25.44], [3.875, 7.811, 20.672], [5.769, 7.847, 25.017], [0.518, 10.434, 23.911], [0.286, 4.196, 19.88], [7.518, 3.741, 25.442], [0.48, 0.156, 21.701], [0.519, 8.995, 25.44], [9.267, 1.347, 23.43], [4.112, 0.175, 21.759], [2.328, 1.199, 21.192], [0.708, 2.576, 21.093], [2.296, 10.168, 19.842], [9.299, 1.592, 21.316], [9.299, 6.839, 21.34], [9.269, 7.847, 25.017], [9.271, 6.598, 23.433], [4.021, 6.551, 25.389], [5.769, 2.595, 25.016], [5.767, 1.346, 23.43], [0.519, 1.301, 25.383], [4.612, 9.258, 19.235], [7.518, 8.992, 25.441], [7.501, 2.694, 21.748], [5.767, 6.594, 23.433], [2.389, 2.324, 18.914], [9.27, 2.596, 25.016], [2.268, 7.848, 25.02], [7.554, 8.137, 21.846], [7.563, 5.366, 14.624], [0.52, 5.186, 23.918], [5.77, 9.317, 23.625], [4.02, 5.185, 23.915], [7.52, 1.3, 25.387], [4.135, 4.189, 20.048], [7.52, 5.183, 23.915], [2.268, 6.598, 23.436], [2.27, 2.596, 25.013], [7.521, 10.434, 23.913], [4.019, 3.742, 25.44], [2.051, 4.727, 14.668], [2.328, 0.089, 16.779], [6.066, 6.251, 17.198], [7.563, 3.685, 14.954], [3.059, 1.42, 17.503], [8.818, 1.064, 16.549], [10.352, 0.66, 16.565], [7.6, 9.334, 20.535], [1.228, 7.573, 19.04], [10.614, 4.272, 17.932], [0.837, 8.143, 16.449], [10.39, 1.551, 13.224], [6.25, 8.152, 19.855], [3.845, 2.624, 21.256], [5.863, 2.92, 19.816], [6.179, -0.005, 19.934], [0.811, 2.174, 16.393], [4.297, 4.357, 17.949], [1.935, 7.371, 17.413], [2.263, 5.106, 19.924], [8.871, 7.19, 13.34], [3.294, 5.849, 14.516], [6.697, 3.568, 16.502], [5.895, 9.066, 17.514], [5.505, 7.936, 15.114], [0.112, 10.218, 15.044], [4.424, 0.678, 18.298], [6.4, 7.891, 16.415], [5.395, 4.754, 16.779], [2.949, 7.138, 15.429]]}, "run_times": ["melt and quench of 2 cells with the learned potential PET-MAD, 64 runs (174 atoms): 2,580 to 5,944 s each on 4 vCPUs (AMD EPYC, Intel Xeon).", "r²SCAN relaxation, 127 runs (174 atoms): 127 to 1,290 s each on 16 vCPUs (AMD EPYC, Intel Xeon).", "HSE06 single point, 4 runs (174 atoms): 1,443 to 2,003 s each on 16 vCPUs (Intel Xeon)."]}